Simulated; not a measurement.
{"formula": "CuCdGaS3", "space_group": "Cm", "property": "point defect", "of": {"defect": "Cd vacancy"}, "method": {"name": "HSE06 supercell at one k-point, with the atoms held where r²SCAN left them after a search in PBEsol, and corrected for its size", "program": "VASP 6.6.1, with our DFT code for the band gap and the permittivities, and pydefect 0.10.1 for the correction", "known_error": "This sort of defect wasn't checked systematically, but donors' levels deeper than 0.1 eV were 0.3 eV from measured ones on average, and anion vacancies' 0.5 eV."}, "notes": ["Charges from +2 to −2 were calculated, in a supercell of 48 atoms whose images lie 9.5 Å apart. There, at one mean-value k-point, away from Γ, VASP relaxed 26 defect structures with PBEsol, and then, with r²SCAN, the best at each charge that the defect held. A relaxation stops, often at its first step in the second functional, once it is predicted to gain under 4 meV more in the first or 8 meV in the second, and that gain is counted. One that runs out of steps may have up to 50 meV left. The size correction (after Kumagai and Oba) uses a static permittivity of 9.8 to 11.1 by axis.", "At a charge of 0 or above, the vacancy's holes can bond the anions around it in many ways. So further starting structures brought those anions together, or moved one towards the empty site. The most promising new structures, if any, were also relaxed in r²SCAN, and count where it finds them clearly lower. A still lower one isn't ruled out.", "The remaining notes are on the crystal's structure and ground state.", "r²SCAN puts Cu's and Ag's filled d levels too high, so such a compound's gap is typically 0.6 to 1.1 eV too narrow, and can close."], "caution": "Some of these results are doubtful; see the notes after them.", "structure": {"cell": {"a": 12.859, "b": 3.847, "c": 5.548, "beta": 115.39}, "sites": [["Cu", "2a", 0, 0, 0], ["Cd", "2a", 0.3315, 0, 0.3166], ["Ga", "2a", 0.6579, 0, 0.6318], ["S", "2a", 0.1497, 0, 0.87], ["S", "2a", 0.5075, 0, 0.2279], ["S", "2a", 0.8307, 0, 0.6121]], "relaxed_in": "r²SCAN", "starting_structure": "a calculated one, made by putting other elements into a structure from the Materials Project or the Crystallography Open Database and relaxing it with the learned potential PET-OMat"}, "values": {"host_band_gap_eV": 1.42, "further_charges_may_be_stable": true}, "ground_state": {"method": "r²SCAN", "program": "our DFT code", "energy_above_hull_meV_per_atom": 28, "magnetic_order": "none"}, "notes_on_the_results": {"notes": ["VASP then ran HSE06 on three of the defect's structures and on the perfect cell, with the atoms held. Those are the states that were stable in r²SCAN or might become so, and the hybrid hasn't tested any other charge. The valence-band top is the perfect cell's highest level, moved by r²SCAN's step from its k-point to the true top, and the gap of 1.4 eV is HSE06's by our DFT code.", "As the Fermi level rises through the gap, the defect's charge goes from 0 to −1, then −2. (0/−1) isn't settled: at a charge of 0, a further hole may well be held like the one before it, but this method can't show by how much. (−1/−2) lies 0.55 eV above the valence-band top and 0.87 eV below the conduction-band bottom. It isn't known whether the defect can turn positive.", "Counting from the valence-band top, the study from r²SCAN's energies, in the same gap, has (0/−1) at 0.33 eV; (−1/−2) at 0.85 eV.", "At a charge of −2, its 4 nearest S (at first 2.51 to 2.58 Å away) move about 0.15 Å inwards. At a charge of −1, with one unpaired electron and 77% of the atoms' spin on four Cu and three S, its 4 nearest S (at first 2.51 to 2.58 Å away) move about 0.2 Å inwards.", "These further numbers aren't settled. By HSE06's own states, at 0, −1 and −2, (0/−1) lies 0.22 eV inside the valence band.", "The study in r²SCAN has these doubts, which the hybrid hasn't tested. With the Fermi level at the conduction-band bottom, Cu on Cd's site and a distant vacancy of Cu together cost 0.6 eV less, so there this vacancy may turn into such a pair."]}, "run_times": {"this_property": ["Our DFT code, r²SCAN single point (6 atoms, 64 k-points): 9 s on 4 vCPUs (AMD EPYC).", "Our DFT code, HSE06 single point with band energies (6 atoms, 135 k-points, bands at 1 k-point): 70 s on 16 vCPUs (AMD EPYC).", "Our DFT code, r²SCAN single point with band energies (6 atoms, 144 k-points, bands at 4 k-points): 10 s on 4 vCPUs (AMD EPYC).", "Our DFT code, r²SCAN DFPT Γ-point phonons, permittivity and Born charges with their ground state (6 atoms, 320 k-points, further k-points of its own for the field's response): 63 s on 16 vCPUs (AMD EPYC).", "pydefect, finite-size charge corrections, 26 runs: 2 to 3 s each on 4 vCPUs, summing to 61 s.", "Its runs, timed or not, include those on the perfect crystal, and the semilocal search for the defect's structures."]}}